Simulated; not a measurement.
{"series": "exchange with a surface group, as the crystal changes (reaction: SnH₄(g) + H* → SnH₃* + H₂(g); face: (110); cover of the other sites: H)", "what_changes": "the crystal", "about": "These values are gathered from the members' own records, and the series may have further members that aren't given here. A pair of members is compared in the methods that have both. The methods disagree on it if two put it in opposite orders, each by more than any stated margin, and it's otherwise too close to tell if one is within that margin. Signs are counted likewise. A percentage is null where the mean size is within the margin. Agreement between methods doesn't show that they're right.", "quantities": [{"quantity": "the barrier from the lowest earlier minimum on the surface to the saddle, in eV", "methods_and_checks": ["Plane-wave PAW DFT on slabs in the DFT code, with no zero-point terms. A learned potential proposed the structures, r²SCAN+rVV10 converged them, and any other method is a single point on those. This sort of step hasn't been checked against measurements. Where 17 of our saddles' energies from the gas were set against experiments, mostly for small molecules on silicon and metals, r²SCAN+rVV10 was off by 0.38 eV on average (70% of their mean size), and too low in 16. On the same structures the error was 0.30 eV (55%) in rev-vdW-DF2, 0.28 eV (51%) in RPBE. RPBE has no dispersion term, so can put a state that dispersion binds, as it does a large adsorbed molecule, far too high. The methods' agreement is therefore also counted without it. A value “on a cluster” is a hybrid's on the slab, corrected to the named method on a cluster that is cut from it, and so isn't independent of that hybrid's."], "members": [{"member": "Ge, at a surface Ge atom", "note": "Its own record lists a doubt.", "r²SCAN+rVV10": 1.74, "CCSD(T) on a cluster": 2.19, "HSE06-D3(BJ)": 1.79, "rev-vdW-DF2": 1.51, "RPBE": 1.8, "ωB97M-V": 2.35}, {"member": "Si, at a surface Si atom", "r²SCAN+rVV10": 1.99, "CCSD(T) on a cluster": 2.1, "HSE06-D3(BJ)": 2.08, "rev-vdW-DF2": 1.84, "RPBE": 1.91, "ωB97M-V": 2.22}], "agreement": {"margin": 0.03, "all methods but CCSD(T) on a cluster and RPBE": {"on_each_member's_sign": {"agree": 2, "disagree": 0}, "on_each_pair's_order": {"agree": 0, "disagree": 1}}, "all methods": {"on_each_member's_sign": {"agree": 2, "disagree": 0}, "on_each_pair's_order": {"agree": 0, "disagree": 1}}, "HSE06-D3(BJ) against r²SCAN+rVV10": {"on_each_member's_sign": {"agree": 2, "disagree": 0}, "on_each_pair's_order": {"agree": 1, "disagree": 0}, "mean_difference": 0.07, "mean_absolute_difference_as_percent_of_the_mean_size": 3.8, "mean_absolute_difference_in_changes_between_members_as_percent_of_their_mean_size": 16.0}, "rev-vdW-DF2 against r²SCAN+rVV10": {"on_each_member's_sign": {"agree": 2, "disagree": 0}, "on_each_pair's_order": {"agree": 1, "disagree": 0}, "mean_difference": -0.19, "mean_absolute_difference_as_percent_of_the_mean_size": 10.2, "mean_absolute_difference_in_changes_between_members_as_percent_of_their_mean_size": 32.0}, "ωB97M-V against r²SCAN+rVV10": {"on_each_member's_sign": {"agree": 2, "disagree": 0}, "on_each_pair's_order": {"agree": 0, "disagree": 1}, "mean_difference": 0.42, "mean_absolute_difference_as_percent_of_the_mean_size": 22.5, "mean_absolute_difference_in_changes_between_members_as_percent_of_their_mean_size": 152.0}, "CCSD(T) on a cluster against r²SCAN+rVV10": {"on_each_member's_sign": {"agree": 2, "disagree": 0}, "on_each_pair's_order": {"agree": 0, "disagree": 1}, "mean_difference": 0.28, "mean_absolute_difference_as_percent_of_the_mean_size": 15.0, "mean_absolute_difference_in_changes_between_members_as_percent_of_their_mean_size": 136.0}, "RPBE against r²SCAN+rVV10": {"on_each_member's_sign": {"agree": 2, "disagree": 0}, "on_each_pair's_order": {"agree": 1, "disagree": 0}, "mean_difference": -0.01, "mean_absolute_difference_as_percent_of_the_mean_size": 3.8, "mean_absolute_difference_in_changes_between_members_as_percent_of_their_mean_size": 56.0}}}, {"quantity": "the largest rise on the whole way from the reactants to the products, any desorption included, in eV", "methods_and_checks": ["Plane-wave PAW DFT on slabs in the DFT code, with no zero-point terms. A learned potential proposed the structures, r²SCAN+rVV10 converged them, and any other method is a single point on those. This sort of step hasn't been checked against measurements. Where 17 of our saddles' energies from the gas were set against experiments, mostly for small molecules on silicon and metals, r²SCAN+rVV10 was off by 0.38 eV on average (70% of their mean size), and too low in 16. On the same structures the error was 0.30 eV (55%) in rev-vdW-DF2, 0.28 eV (51%) in RPBE. RPBE has no dispersion term, so can put a state that dispersion binds, as it does a large adsorbed molecule, far too high. The methods' agreement is therefore also counted without it. A value “on a cluster” is a hybrid's on the slab, corrected to the named method on a cluster that is cut from it, and so isn't independent of that hybrid's."], "members": [{"member": "Ge, at a surface Ge atom", "note": "Its own record lists a doubt.", "r²SCAN+rVV10": 1.74, "CCSD(T) on a cluster": 2.19, "HSE06-D3(BJ)": 1.79, "rev-vdW-DF2": 1.51, "RPBE": 1.89, "ωB97M-V": 2.35}, {"member": "Si, at a surface Si atom", "r²SCAN+rVV10": 1.99, "CCSD(T) on a cluster": 2.1, "HSE06-D3(BJ)": 2.08, "rev-vdW-DF2": 1.84, "RPBE": 2.0, "ωB97M-V": 2.22}], "agreement": {"margin": 0.03, "all methods but CCSD(T) on a cluster and RPBE": {"on_each_member's_sign": {"agree": 2, "disagree": 0}, "on_each_pair's_order": {"agree": 0, "disagree": 1}}, "all methods": {"on_each_member's_sign": {"agree": 2, "disagree": 0}, "on_each_pair's_order": {"agree": 0, "disagree": 1}}, "HSE06-D3(BJ) against r²SCAN+rVV10": {"on_each_member's_sign": {"agree": 2, "disagree": 0}, "on_each_pair's_order": {"agree": 1, "disagree": 0}, "mean_difference": 0.07, "mean_absolute_difference_as_percent_of_the_mean_size": 3.8, "mean_absolute_difference_in_changes_between_members_as_percent_of_their_mean_size": 16.0}, "rev-vdW-DF2 against r²SCAN+rVV10": {"on_each_member's_sign": {"agree": 2, "disagree": 0}, "on_each_pair's_order": {"agree": 1, "disagree": 0}, "mean_difference": -0.19, "mean_absolute_difference_as_percent_of_the_mean_size": 10.2, "mean_absolute_difference_in_changes_between_members_as_percent_of_their_mean_size": 32.0}, "ωB97M-V against r²SCAN+rVV10": {"on_each_member's_sign": {"agree": 2, "disagree": 0}, "on_each_pair's_order": {"agree": 0, "disagree": 1}, "mean_difference": 0.42, "mean_absolute_difference_as_percent_of_the_mean_size": 22.5, "mean_absolute_difference_in_changes_between_members_as_percent_of_their_mean_size": 152.0}, "CCSD(T) on a cluster against r²SCAN+rVV10": {"on_each_member's_sign": {"agree": 2, "disagree": 0}, "on_each_pair's_order": {"agree": 0, "disagree": 1}, "mean_difference": 0.28, "mean_absolute_difference_as_percent_of_the_mean_size": 15.0, "mean_absolute_difference_in_changes_between_members_as_percent_of_their_mean_size": 136.0}, "RPBE against r²SCAN+rVV10": {"on_each_member's_sign": {"agree": 2, "disagree": 0}, "on_each_pair's_order": {"agree": 1, "disagree": 0}, "mean_difference": 0.08, "mean_absolute_difference_as_percent_of_the_mean_size": 4.3, "mean_absolute_difference_in_changes_between_members_as_percent_of_their_mean_size": 56.0}}}, {"quantity": "the saddle's energy from the gas, in eV", "methods_and_checks": ["Plane-wave PAW DFT on slabs in the DFT code, with no zero-point terms. A learned potential proposed the structures, r²SCAN+rVV10 converged them, and any other method is a single point on those. This sort of step hasn't been checked against measurements. Where 17 of our saddles' energies from the gas were set against experiments, mostly for small molecules on silicon and metals, r²SCAN+rVV10 was off by 0.38 eV on average (70% of their mean size), and too low in 16. On the same structures the error was 0.30 eV (55%) in rev-vdW-DF2, 0.28 eV (51%) in RPBE. RPBE has no dispersion term, so can put a state that dispersion binds, as it does a large adsorbed molecule, far too high. The methods' agreement is therefore also counted without it. A value “on a cluster” is a hybrid's on the slab, corrected to the named method on a cluster that is cut from it, and so isn't independent of that hybrid's."], "members": [{"member": "Ge, at a surface Ge atom", "note": "Its own record lists a doubt.", "r²SCAN+rVV10": 1.56, "CCSD(T) on a cluster": 1.97, "HSE06-D3(BJ)": 1.53, "rev-vdW-DF2": 1.35, "RPBE": 1.89, "ωB97M-V": 2.13}, {"member": "Si, at a surface Si atom", "r²SCAN+rVV10": 1.81, "CCSD(T) on a cluster": 1.88, "HSE06-D3(BJ)": 1.82, "rev-vdW-DF2": 1.66, "RPBE": 2.0, "ωB97M-V": 1.99}], "agreement": {"margin": 0.03, "all methods but CCSD(T) on a cluster and RPBE": {"on_each_member's_sign": {"agree": 2, "disagree": 0}, "on_each_pair's_order": {"agree": 0, "disagree": 1}}, "all methods": {"on_each_member's_sign": {"agree": 2, "disagree": 0}, "on_each_pair's_order": {"agree": 0, "disagree": 1}}, "HSE06-D3(BJ) against r²SCAN+rVV10": {"on_each_member's_sign": {"agree": 2, "disagree": 0}, "on_each_pair's_order": {"agree": 1, "disagree": 0}, "mean_difference": -0.01, "mean_absolute_difference_as_percent_of_the_mean_size": 1.2, "mean_absolute_difference_in_changes_between_members_as_percent_of_their_mean_size": 16.0}, "rev-vdW-DF2 against r²SCAN+rVV10": {"on_each_member's_sign": {"agree": 2, "disagree": 0}, "on_each_pair's_order": {"agree": 1, "disagree": 0}, "mean_difference": -0.18, "mean_absolute_difference_as_percent_of_the_mean_size": 10.7, "mean_absolute_difference_in_changes_between_members_as_percent_of_their_mean_size": 24.0}, "ωB97M-V against r²SCAN+rVV10": {"on_each_member's_sign": {"agree": 2, "disagree": 0}, "on_each_pair's_order": {"agree": 0, "disagree": 1}, "mean_difference": 0.375, "mean_absolute_difference_as_percent_of_the_mean_size": 22.3, "mean_absolute_difference_in_changes_between_members_as_percent_of_their_mean_size": 156.0}, "CCSD(T) on a cluster against r²SCAN+rVV10": {"on_each_member's_sign": {"agree": 2, "disagree": 0}, "on_each_pair's_order": {"agree": 0, "disagree": 1}, "mean_difference": 0.24, "mean_absolute_difference_as_percent_of_the_mean_size": 14.2, "mean_absolute_difference_in_changes_between_members_as_percent_of_their_mean_size": 136.0}, "RPBE against r²SCAN+rVV10": {"on_each_member's_sign": {"agree": 2, "disagree": 0}, "on_each_pair's_order": {"agree": 1, "disagree": 0}, "mean_difference": 0.26, "mean_absolute_difference_as_percent_of_the_mean_size": 15.4, "mean_absolute_difference_in_changes_between_members_as_percent_of_their_mean_size": 56.0}}}, {"quantity": "the adsorption energy, in eV", "methods_and_checks": ["Plane-wave PAW DFT on slabs in the DFT code, with no zero-point terms. A learned potential proposed the structures, r²SCAN+rVV10 converged them, and any other method is a single point on those. This sort of step hasn't been checked against measurements. Where 17 of our saddles' energies from the gas were set against experiments, mostly for small molecules on silicon and metals, r²SCAN+rVV10 was off by 0.38 eV on average (70% of their mean size), and too low in 16. On the same structures the error was 0.30 eV (55%) in rev-vdW-DF2, 0.28 eV (51%) in RPBE. RPBE has no dispersion term, so can put a state that dispersion binds, as it does a large adsorbed molecule, far too high. The methods' agreement is therefore also counted without it. A value “on a cluster” is a hybrid's on the slab, corrected to the named method on a cluster that is cut from it, and so isn't independent of that hybrid's."], "members": [{"member": "Ge, at a surface Ge atom", "note": "Its own record lists a doubt.", "r²SCAN+rVV10": -0.18, "CCSD(T) on a cluster": -0.23, "HSE06-D3(BJ)": -0.27, "rev-vdW-DF2": -0.17, "RPBE": 0.09, "ωB97M-V": -0.23}, {"member": "Si, at a surface Si atom", "r²SCAN+rVV10": -0.17, "CCSD(T) on a cluster": -0.22, "HSE06-D3(BJ)": -0.26, "rev-vdW-DF2": -0.18, "RPBE": 0.1, "ωB97M-V": -0.23}], "agreement": {"margin": 0.03, "all methods but CCSD(T) on a cluster and RPBE": {"on_each_member's_sign": {"agree": 2, "disagree": 0}, "on_each_pair's_order": {"agree": 0, "disagree": 0, "too_close_to_tell": 1}}, "all methods": {"on_each_member's_sign": {"agree": 0, "disagree": 2}, "on_each_pair's_order": {"agree": 0, "disagree": 0, "too_close_to_tell": 1}}, "HSE06-D3(BJ) against r²SCAN+rVV10": {"on_each_member's_sign": {"agree": 2, "disagree": 0}, "on_each_pair's_order": {"agree": 0, "disagree": 0, "too_close_to_tell": 1}, "mean_difference": -0.09, "mean_absolute_difference_as_percent_of_the_mean_size": 51.4, "mean_absolute_difference_in_changes_between_members_as_percent_of_their_mean_size": null}, "rev-vdW-DF2 against r²SCAN+rVV10": {"on_each_member's_sign": {"agree": 2, "disagree": 0}, "on_each_pair's_order": {"agree": 0, "disagree": 0, "too_close_to_tell": 1}, "mean_difference": 0.0, "mean_absolute_difference_as_percent_of_the_mean_size": 5.7, "mean_absolute_difference_in_changes_between_members_as_percent_of_their_mean_size": null}, "ωB97M-V against r²SCAN+rVV10": {"on_each_member's_sign": {"agree": 2, "disagree": 0}, "on_each_pair's_order": {"agree": 0, "disagree": 0, "too_close_to_tell": 1}, "mean_difference": -0.055, "mean_absolute_difference_as_percent_of_the_mean_size": 31.4, "mean_absolute_difference_in_changes_between_members_as_percent_of_their_mean_size": null}, "CCSD(T) on a cluster against r²SCAN+rVV10": {"on_each_member's_sign": {"agree": 2, "disagree": 0}, "on_each_pair's_order": {"agree": 0, "disagree": 0, "too_close_to_tell": 1}, "mean_difference": -0.05, "mean_absolute_difference_as_percent_of_the_mean_size": 28.6, "mean_absolute_difference_in_changes_between_members_as_percent_of_their_mean_size": null}, "RPBE against r²SCAN+rVV10": {"on_each_member's_sign": {"agree": 0, "disagree": 2}, "on_each_pair's_order": {"agree": 0, "disagree": 0, "too_close_to_tell": 1}, "mean_difference": 0.27, "mean_absolute_difference_as_percent_of_the_mean_size": 154.3, "mean_absolute_difference_in_changes_between_members_as_percent_of_their_mean_size": null}}}, {"quantity": "the reaction energy, in eV", "methods_and_checks": ["Plane-wave PAW DFT on slabs in the DFT code, with no zero-point terms. A learned potential proposed the structures, r²SCAN+rVV10 converged them, and any other method is a single point on those. This sort of step hasn't been checked against measurements. Where 17 of our saddles' energies from the gas were set against experiments, mostly for small molecules on silicon and metals, r²SCAN+rVV10 was off by 0.38 eV on average (70% of their mean size), and too low in 16. On the same structures the error was 0.30 eV (55%) in rev-vdW-DF2, 0.28 eV (51%) in RPBE. RPBE has no dispersion term, so can put a state that dispersion binds, as it does a large adsorbed molecule, far too high. The methods' agreement is therefore also counted without it. A value “on a cluster” is a hybrid's on the slab, corrected to the named method on a cluster that is cut from it, and so isn't independent of that hybrid's."], "members": [{"member": "Ge, at a surface Ge atom", "note": "Its own record lists a doubt.", "r²SCAN+rVV10": -0.61, "HSE06-D3(BJ)": -0.74, "rev-vdW-DF2": -0.63, "RPBE": -0.26, "ωB97M-V": -0.58}, {"member": "Si, at a surface Si atom", "r²SCAN+rVV10": -0.42, "CCSD(T) on a cluster": -0.45, "HSE06-D3(BJ)": -0.56, "rev-vdW-DF2": -0.43, "RPBE": -0.06, "ωB97M-V": -0.39}], "agreement": {"margin": 0.03, "all methods but RPBE and CCSD(T) on a cluster": {"on_each_member's_sign": {"agree": 2, "disagree": 0}, "on_each_pair's_order": {"agree": 1, "disagree": 0}}, "all methods": {"on_each_member's_sign": {"agree": 2, "disagree": 0}, "on_each_pair's_order": {"agree": 1, "disagree": 0}}, "HSE06-D3(BJ) against r²SCAN+rVV10": {"on_each_member's_sign": {"agree": 2, "disagree": 0}, "on_each_pair's_order": {"agree": 1, "disagree": 0}, "mean_difference": -0.135, "mean_absolute_difference_as_percent_of_the_mean_size": 26.2, "mean_absolute_difference_in_changes_between_members_as_percent_of_their_mean_size": 5.3}, "rev-vdW-DF2 against r²SCAN+rVV10": {"on_each_member's_sign": {"agree": 2, "disagree": 0}, "on_each_pair's_order": {"agree": 1, "disagree": 0}, "mean_difference": -0.015, "mean_absolute_difference_as_percent_of_the_mean_size": 2.9, "mean_absolute_difference_in_changes_between_members_as_percent_of_their_mean_size": 5.3}, "ωB97M-V against r²SCAN+rVV10": {"on_each_member's_sign": {"agree": 2, "disagree": 0}, "on_each_pair's_order": {"agree": 1, "disagree": 0}, "mean_difference": 0.03, "mean_absolute_difference_as_percent_of_the_mean_size": 5.8, "mean_absolute_difference_in_changes_between_members_as_percent_of_their_mean_size": 0.0}, "RPBE against r²SCAN+rVV10": {"on_each_member's_sign": {"agree": 2, "disagree": 0}, "on_each_pair's_order": {"agree": 1, "disagree": 0}, "mean_difference": 0.355, "mean_absolute_difference_as_percent_of_the_mean_size": 68.9, "mean_absolute_difference_in_changes_between_members_as_percent_of_their_mean_size": 5.3}}}]}